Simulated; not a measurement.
{"formula": "NaNH2", "space_group": "Fddd", "property": "dielectric response", "method": {"name": "r²SCAN perturbation theory, at 0 K", "program": "dft", "known_error": "In our tests against measurements, in r²SCAN, electronic permittivities of main-group and closed-shell compounds were typically 4% too high (65 crystals), and static ones under 20 were 4% off (85, mostly measured at room temperature), but no tested crystal was molecular or hydrogen-bonded."}, "notes": ["Harmonic stretches of bonds to H lie several per cent above the real ones.", "Any group that turns in the real crystal, and would add to the static permittivity, is held here in one orientation.", "The indices and the reflectance, at normal incidence, hold well below the gap and above the vibrations, and the polarisability is by Clausius and Mossotti's relation. A single permittivity is a mean over directions, and the single index and the reflectance follow from the mean electronic permittivity. The principal indices are listed lowest first, and the birefringence is their spread.", "Tensors have x along a and y in the plane of a and b, and a Born tensor is that of the atom at its site's listed position, with a row for each direction of the field.", "The listed frequencies are harmonic, at Γ and transverse, with each degenerate set given once. Stability away from Γ wasn't calculated.", "The remaining notes are on the crystal's structure and ground state.", "The gap in r²SCAN is typically 20 to 30% too narrow, by our tests."], "caution": "Some of these results are doubtful; see the notes after them.", "structure": {"origin_choice": 2, "cell": {"a": 7.846, "b": 9.015, "c": 10.182}, "sites": [["Na", "16g", 0.125, 0.125, 0.2721], ["N", "16e", 0.3661, 0.125, 0.125], ["H", "32h", 0.051, 0.3399, 0.8039]], "relaxed_in": "r²SCAN", "starting_structure": "a measured one, of the deuterated compound, from the Crystallography Open Database"}, "values": {"static_permittivity": 5.02, "electronic_permittivity": 2.41, "ionic_permittivity": 2.62, "refractive_index": 1.55, "principal_refractive_indices": [1.493, 1.539, 1.62], "birefringence": 0.126, "reflectance_below_the_gap": 0.047, "electronic_polarisability_Å3_per_formula_unit": 3.43, "static_permittivity_tensor": [[4.05, 0, 0], [0, 5.94, 0], [0, 0, 5.08]], "electronic_permittivity_tensor": [[2.37, 0, 0], [0, 2.62, 0], [0, 0, 2.23]], "born_charges_e": [{"site": "Na", "mean": 0.95, "tensor": [[1.0, 0, 0], [0, 0.88, 0], [0, 0, 0.98]]}, {"site": "N", "mean": -1.08, "tensor": [[-0.9, 0, 0], [0, -1.33, 0.14], [0, 0.14, -1.02]]}, {"site": "H", "mean": 0.06, "tensor": [[-0.05, -0.08, -0.17], [-0.08, 0.22, -0.08], [-0.2, -0.08, 0.02]]}], "infrared_active_frequencies_cm-1": [70, 154, 182, 192, 262, 270, 272, 291, 316, 383, 545, 595, 1525, 3377, 3448, 3449], "permittivity_that_each_adds": [0.03, 0.17, 0.06, 0.0, 0.72, 0.45, 0.49, 0.26, 0.33, 0.0, 0.0, 0.09, 0.0, 0.0, 0.0, 0.0], "other_optical_frequencies_cm-1": [16, 124, 127, 165, 177, 183, 183, 216, 218, 232, 242, 256, 270, 274, 302, 321, 443, 511, 534, 554, 569, 1522, 1533, 1586, 3381, 3383, 3384, 3455, 3457], "highest_polar_longitudinal_frequency_cm-1": 3449}, "measured": ["Measured: highest zone-centre phonon 3258 cm⁻¹ (powder, 295 K, Raman spectroscopy).", "Measured: highest zone-centre phonon 3261 cm⁻¹ (powder, 295 K, Raman spectroscopy)."], "ground_state": {"method": "r²SCAN", "program": "dft", "energy_above_hull_meV_per_atom": 0, "magnetic_order": "none"}, "notes_on_the_results": {"notes": ["Of the 2.62 that the ions add to the mean permittivity, 0.72 comes from the vibration at 262 cm⁻¹ (kinetic energy 47% N and 45% H), 0.49 from that at 272 cm⁻¹ (49% N and 44% Na) and 0.45 from that at 270 cm⁻¹ (74% N and 22% Na). The lowest vibration that adds 0.1 or more is at 154 cm⁻¹ (44% N, 40% H and 17% Na), and adds 0.17. The polar vibrations' mean frequency, weighted by what each adds and taken over inverse squares, is 257 cm⁻¹. That leaves out those under 154 cm⁻¹, which together add only 0.03.", "The lowest optical vibration's kinetic energy is 46% H, 33% Na and 21% N, and the highest one's 92% H.", "The lowest frequency is too near zero to tell whether the crystal would distort, since for such a vibration a real one under 20 cm⁻¹ can't be told from an imaginary one.", "The structure's symmetry forbids piezoelectricity."]}, "run_times": {"this_property": ["r²SCAN DFPT Γ-point phonons, permittivity and Born charges with their ground state (16 atoms, 105 k-points, 288-point k-mesh for the field's response in a reduced basis): 2.7 min on 16 vCPUs (Intel Xeon)."]}}